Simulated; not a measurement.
{"formula": "CoPdP2O7", "space_group": "C2", "property": "band gap and magnetic moments under pressure", "method": {"name": "r²SCAN+U (U = 2.3 eV on Co), from cells of slightly less and more volume with the shape and atoms relaxed, at 0 K", "program": "dft", "known_error": "In our tests of r²SCAN on nine mostly stiff crystals without moments, the gap's dE/d ln V was on average 1.0 eV from the measured one and its dE/dP 7 meV per GPa, though a soft crystal's error per GPa can be many times that, and those tests say nothing of a magnet's slopes."}, "notes": ["The remaining notes are on the crystal's structure and ground state.", "In our tests on oxides, the gap in r²SCAN with a U missed measured ones by 0.5 eV on average, and was about as often too wide as too narrow.", "r²SCAN+U can choose the wrong magnetic order, or give one to a crystal that really has none."], "caution": "Some of these results are doubtful; see the notes after them.", "structure": {"cell": {"a": 6.957, "b": 8.409, "c": 4.569, "beta": 107.74}, "sites": [["Co", "2a", 0, 0, 0], ["Pd", "2a", 0, 0.6241, 0], ["P", "4c", 0.1935, 0.3226, 0.414], ["O", "2b", 0, 0.3786, 0.5], ["O", "4c", 0.1352, 0.8154, 0.2771], ["O", "4c", 0.1673, 0.1636, 0.2647], ["O", "4c", 0.223, 0.4608, 0.2116]], "relaxed_in": "r²SCAN+U (U = 2.3 eV on Co)", "starting_structure": "a calculated one from the Open Quantum Materials Database"}, "values": {"gap_slope_with_pressure_meV_per_GPa": -48.9, "gap_slope_with_log_volume_eV": 3.45, "least_direct_gap_slope_with_log_volume_eV": 3.45, "log_moment_slope_with_log_volume": -0.06, "hydrostatic_bulk_modulus_GPa": 70.6}, "ground_state": {"method": "r²SCAN+U", "program": "dft", "energy_above_hull_meV_per_atom": 60, "band_gap_eV": 0.99, "magnetic_order": "antiferromagnetic"}, "notes_on_the_results": {"notes": ["With 2% less and more volume (steps of 0.02 in ln V), and the shape and atoms relaxed, in the same magnetic order, the pressure changes by +1.63 and −1.20 GPa, which is a bulk modulus of 70.6 GPa. Each 1% of volume changes a by 0.64%, b by 0.12% and c by 0.48%, and the angles too.", "The r²SCAN+U gap changes by −69 meV when squeezed and by +69 meV when stretched, so dE/d ln V is 3.45 eV and dE/dP is −48.9 meV per GPa.", "The gap stays direct, so the least direct gap has nearly the same slope.", "The integral of the spin density's size, which is 0.27 μB per atom, changes by +0.13% when squeezed and by −0.12% when stretched, so d ln m/d ln V is −0.06.", "Its elastic constants didn't settle whether the structure is mechanically stable, and these results are for it with its symmetry kept."]}, "run_times": {"this_property": ["r²SCAN+U relaxation in a fixed cell, 7 runs (22 atoms, 144 k-points, spin-polarised): from 82 s (2 steps) to 3.0 min (7 steps) on 16 vCPUs (Intel Xeon), summing to 16 min.", "r²SCAN+U single point with band energies, 3 runs (22 atoms, 144 k-points, spin-polarised): from 27 s to 38 s (both of those: bands at 52 k-points) on 16 vCPUs, summing to 1.7 min.", "Together these used 4.8 vCPU-hours."]}}